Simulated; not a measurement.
{"formula": "SrIn(BO3)2", "space_group": "R-3", "property": "band gap", "method": {"name": "HSE06, without phonons or spin–orbit coupling", "program": "dft", "known_error": "In our tests HSE06 and r²SCAN disagreed on which magnets are half-metals, as on Co₂MnSi and Co₂FeSi, and we have no test of one spin's gap against measurement."}, "notes": ["HSE06 exaggerates a metal's splitting of the spins, and can make a half-metal of one that really has no such gap, or no moments.", "The calculation keeps the crystal's symmetry, so it could miss a gap that needs orbitals or charges to order, or atoms to pair.", "The remaining notes are on the crystal's structure and ground state.", "r²SCAN can give a metal moments that are too large, or that the real one lacks, and can choose the wrong order."], "caution": "The crystal's structure or ground state is in some doubt; see the notes after the results.", "structure": {"cell": {"a": 5.009, "c": 17.289}, "sites": [["Sr", "3a", 0, 0, 0], ["In", "3b", 0, 0, 0.5], ["B", "6c", 0, 0, 0.2384], ["O", "18f", 0.0334, 0.288, 0.2409]], "relaxed_in": "r²SCAN", "starting_structure": "a calculated one from the Alexandria database"}, "values": {"band_gap_eV": 0.0, "gap_of_one_spin_eV": 6.26, "sizes_of_the_largest_moments_within_atomic_spheres_μB": {"O": 0.12}}, "ground_state": {"method": "r²SCAN", "program": "dft", "energy_above_hull_meV_per_atom": 105, "band_gap_eV": 0.0, "magnetic_order": "ferromagnetic", "kind_of_order_is_decided_in_this_method": false}, "notes_on_the_results": {"notes": ["It is a half-metal in HSE06: the majority spin has a gap of 6.26 eV, with the Fermi level about 1.1 eV above the gap's lower edge.", "In r²SCAN it is a half-metal too.", "The remaining notes are on the crystal's structure and ground state.", "The magnetic order is undecided, since a rougher run with opposed spins, which are slight within the atomic spheres, ended near or below parallel spins and wasn't followed up.", "The crystal's carriers and moments are those of holes in its anions' p bands. A functional without exact exchange spreads such holes too far, and so can a hybrid on the same symmetric structure. A real crystal would probably trap them, on single anions or in bonds between two, and not be a magnetic metal."]}, "run_times": {"this_property": ["HSE06 single point with band energies (10 atoms, 196 k-points, bands at 7 k-points, spin-polarised): 43 s on 16 vCPUs (AMD EPYC)."]}}